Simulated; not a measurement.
{"formula": "BaLa8Co4", "space_group": "I4/m", "property": "plasma frequency and Fermi velocity", "method": {"name": "r²SCAN", "program": "The DFT code and BoltzTraP2 26.3.1", "known_error": "In our tests on 28 metals, its plasma frequencies missed the measured ones by 13% in the median and were mostly too high, most of all in the magnets Fe and FeSn, at 1.7 and 2.6 times the measured."}, "notes": ["BoltzTraP2 interpolated the bands from 527 irreducible k-points. The sums over the Fermi surface are at 300 K, without spin–orbit coupling. The plasma frequency is Drude's, unscreened. All electrons are taken to have one mean free path λ, which isn't calculated. Correlations that make electrons heavier are left out.", "The remaining notes are on the crystal's structure and ground state.", "r²SCAN puts the magnetic metals Cr, Fe and Co too low in energy beside many of their compounds, so one that has been made can seem unstable, most of all where that element is among its competing phases."], "structure": {"cell": {"a": 13.904, "c": 4.291}, "sites": [["Ba", "2a", 0, 0, 0], ["La", "8h", 0.0421, 0.3369, 0], ["La", "8h", 0.3021, 0.348, 0], ["Co", "8h", 0.1468, 0.6728, 0]], "relaxed_in": "r²SCAN", "starting_structure": "a calculated one from the Alexandria database"}, "values": {"plasma_frequency_eV": 1.97, "rms_fermi_velocity_1e5_m_per_s": 2.58, "resistivity_times_mean_free_path_1e-16_ohm_m2": 34.7, "lowest_plasma_frequency_eV": 1.63, "highest_plasma_frequency_eV": 2.53, "resistivity_times_mean_free_path_along_best_axis_1e-16_ohm_m2": 22.0, "resistivity_times_mean_free_path_along_worst_axis_1e-16_ohm_m2": 48.7}, "ground_state": {"method": "r²SCAN", "program": "dft", "energy_above_hull_meV_per_atom": 86, "magnetic_order": "none"}, "notes_on_the_results": {"notes": ["The plasma frequency is 1.63 eV in the ab plane and 2.53 along c, with a root mean square of 1.97. On their own k-mesh, these sums have 0.72 states per eV and atom at the Fermi level.", "The resistivity times λ is 48.7 × 10⁻¹⁶ Ω m² in the ab plane and 22.0 along c, with a harmonic mean of 34.7."]}, "run_times": {"this_property": ["r²SCAN single point with band energies, 7 runs (13 atoms, 135 k-points): from 18 s (bands at 34 k-points) to 50 s (bands at 527 k-points) on 16 vCPUs (AMD EPYC), summing to 4.2 min.", "BoltzTraP2, band interpolation and Boltzmann transport, 4 runs (13 atoms, 10 bands): from 2 s (34 irreducible k-points) to 3 s (527 irreducible k-points) on 4 vCPUs (AMD EPYC), summing to 9 s.", "Together these used 68 vCPU-minutes."]}}